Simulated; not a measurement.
{"formula": "Ba2TeSe5", "space_group": "Cm", "property": "Seebeck coefficient against doping and temperature", "of": {"carriers": "electrons"}, "method": {"name": "Boltzmann equation at a constant relaxation time, on r²SCAN's bands with spin–orbit coupling and without rVV10", "program": "The DFT code and BoltzTraP2 26.3.1", "known_error": "In our tests on 18 doped crystals with gaps under 1 eV in r²SCAN, it missed 76 measured coefficients by 24 μV/K in the median, and nine in ten by under 100."}, "notes": ["Each mass is that of one parabolic band with as many electrons and the same conductivity or Seebeck coefficient. Those are of the electrons alone, and count the undoped crystal's own among them.", "While one sign of carrier conducts, the coefficient depends on how the relaxation time changes with energy, and not on its length. The second set of values has scattering in proportion to the density of states, which in doped crystals missed measurements by more, nearly always falling short, and sometimes had the wrong sign.", "Doping only moves the Fermi level in the static crystal's bands, which is crude at 10²¹ per cm³. Phonon drag and polarons are left out, and whether the crystal can be so doped or so heated isn't calculated.", "The remaining notes are on the crystal's structure and ground state.", "Without spin–orbit coupling, a narrow gap in r²SCAN+rVV10 of a compound of Sb, Te, Hg or Tl can be too wide as well as too narrow."], "caution": "Some of these results are doubtful; see the notes after them.", "structure": {"cell": {"a": 11.495, "b": 7.514, "c": 7.654, "beta": 131.79}, "sites": [["Ba", "2a", 0, 0, 0], ["Ba", "2a", 0.5001, 0, 0.4848], ["Te", "2a", 0.1786, 0, 0.7179], ["Se", "2a", 0.6748, 0, 0.2388], ["Se", "4b", 0.2477, 0.257, 0.9993], ["Se", "4b", 0.2557, 0.2514, 0.5007]], "relaxed_in": "r²SCAN+rVV10", "starting_structure": "a calculated one from the Alexandria database"}, "values": {"net_doping_per_cm3": [1e+18, 1e+19, 1e+20, 1e+21], "seebeck_coefficient_microvolt_per_K": {"300 K": [-407, -218, -90, -55], "600 K": [-506, -338, -179, -93], "900 K": [-197, -387, -252, -121]}, "seebeck_coefficient_with_scattering_by_density_of_states_microvolt_per_K": {"300 K": [-356, -163, -35, -18], "600 K": [-434, -246, -83, -31], "900 K": [-315, -296, -133, -51]}, "seebeck_coefficient_by_axis_microvolt_per_K": {"best conducting": {"300 K": [-403, -212, -81, -56], "600 K": [-494, -325, -168, -95], "900 K": [-183, -375, -243, -123]}, "second": {"300 K": [-415, -228, -100, -55], "600 K": [-523, -355, -192, -93], "900 K": [-219, -404, -263, -120]}, "third": {"300 K": [-402, -212, -80, -41], "600 K": [-491, -319, -156, -63], "900 K": [-120, -346, -215, -80]}}, "conductivity_over_relaxation_time_1e18_per_ohm_m_s": {"300 K": [0.087, 0.87, 8.5, 79], "600 K": [0.089, 0.85, 8.3, 76], "900 K": [0.35, 0.9, 8.0, 73]}, "conductivity_over_relaxation_time_by_axis_1e18_per_ohm_m_s": {"best conducting": {"300 K": [0.15, 1.5, 13, 120], "600 K": [0.14, 1.3, 12, 120], "900 K": [0.54, 1.3, 12, 110]}, "second": {"300 K": [0.1, 1.0, 11, 110], "600 K": [0.11, 1.1, 12, 110], "900 K": [0.48, 1.2, 12, 100]}, "third": {"300 K": [0.012, 0.12, 1.1, 7.0], "600 K": [0.011, 0.11, 0.97, 6.3], "900 K": [0.042, 0.1, 0.85, 5.6]}}, "undoped_seebeck_coefficient_microvolt_per_K": {"300 K": 28, "600 K": -62, "900 K": -114}, "undoped_seebeck_coefficient_with_scattering_by_density_of_states_microvolt_per_K": {"300 K": -600, "600 K": -405, "900 K": -293}, "undoped_seebeck_coefficient_by_axis_microvolt_per_K": {"best conducting": {"300 K": 32, "600 K": -55, "900 K": -100}, "second": {"300 K": 51, "600 K": -69, "900 K": -136}, "third": {"300 K": -274, "600 K": -87, "900 K": -32}}, "undoped_conductivity_over_relaxation_time_1e18_per_ohm_m_s": {"300 K": 1.8e-05, "600 K": 0.022, "900 K": 0.33}, "undoped_conductivity_over_relaxation_time_by_axis_1e18_per_ohm_m_s": {"best conducting": {"300 K": 3e-05, "600 K": 0.036, "900 K": 0.5}, "second": {"300 K": 2.1e-05, "600 K": 0.028, "900 K": 0.45}, "third": {"300 K": 2e-06, "600 K": 0.0027, "900 K": 0.04}}, "undoped_carriers_of_each_sign_per_cm3": {"300 K": 100000000000000.0, "600 K": 1.5e+17, "900 K": 2.5e+18}, "fermi_level_above_the_conduction_band_bottom_eV": {"300 K": [-0.06, 0.01, 0.14, 0.38], "600 K": [-0.17, -0.05, 0.11, 0.37], "900 K": [-0.24, -0.14, 0.06, 0.34]}, "conductivity_mass_in_electron_masses": {"300 K": [0.33, 0.32, 0.33, 0.36], "600 K": [0.33, 0.33, 0.34, 0.37], "900 K": [0.34, 0.34, 0.35, 0.38]}, "seebeck_mass_in_electron_masses": {"300 K": [0.51, 0.52, 0.68, 1.9], "600 K": [0.67, 0.69, 0.86, 1.7], "900 K": [0.93, 0.94, 1.1, 1.5]}, "highest_power_factor_over_relaxation_time_1e10_W_per_m_K2_s": {"300 K": 24, "600 K": 66, "900 K": 110}, "doping_at_that_power_factor_per_cm3": {"300 K": 1e+21, "600 K": 1e+21, "900 K": 9e+20}, "seebeck_coefficient_at_that_power_factor_microvolt_per_K": {"300 K": -56, "600 K": -95, "900 K": -125}, "with_a_coefficient_of_at_least_100_microvolt_per_K": {"highest_power_factor_over_relaxation_time_1e10_W_per_m_K2_s": {"300 K": 6.3, "600 K": 66}, "doping_at_that_power_factor_per_cm3": {"300 K": 7e+19, "600 K": 8e+20}, "seebeck_coefficient_at_that_power_factor_microvolt_per_K": {"300 K": -101, "600 K": -101}}, "gap_of_these_bands_eV": 0.61}, "ground_state": {"method": "r²SCAN+rVV10", "program": "dft", "energy_above_hull_meV_per_atom": 30, "magnetic_order": "none"}, "notes_on_the_results": {"notes": ["The undoped crystal's own electrons and holes change the coefficient by 10 μV/K or more up to 10¹⁸ per cm³ at 600 K and up to 10¹⁹ at 900 K, and the second set's often at heavier doping and lower temperature too. Those values hang on the gap, and on giving electrons and holes the same relaxation time. r²SCAN usually makes a gap too narrow. HSE06 gives these bands a gap of 0.99 eV.", "The bands have a gap of 0.61 eV, against a gap of 0.66 eV without spin–orbit coupling.", "Within 0.3 eV of their bottom, the conduction bands have minima at a point near k = (0.99, 0.04, 0) (one valley, in one spin–orbit branch) and at the zone-boundary point k = (1, 0, 0) (one valley, 0.29 eV higher). Here k is in the reciprocal axes of the conventional cell. Valleys with a barrier of under 15 meV between them count as one. Where the coupling parts the spins, a valley that is named for a point may lie beside it. Where two bands cross, the interpolation can make the crossing look like a valley.", "The sums count the calculated bands' states within 1.2 eV of the band edges, with BoltzTraP2's limit on the Fermi function's argument (fd._FD_XMAX) set to 60. For the second set, our script finds the mean squared velocity at each energy in bins of 0.005 meV, on up to eight randomly shifted k-meshes.", "BoltzTraP2 interpolated the bands from 724 k-points that symmetry leaves distinct, and misses further points near the edges by about 2 meV. As a check, the sums were repeated with those further points in the interpolation, with other random shifts. That changes the given tables of Seebeck coefficients and conductivities by 2% or less, with a coefficient's size taken as at least 86 μV/K and at most 500.", "The undoped values hang on the gap, and the coefficient above all on the assumption that electrons and holes have the same relaxation time. At 300 K the two sets disagree even in its sign, so the bands alone don't settle it. At 300 K they hold only for a perfect crystal, since a real one's defects can outnumber so few carriers.", "The values without an axis are for grains of all orientations side by side. In so low a symmetry the axes are the conductivity's principal ones, which are found anew at each doping and temperature. It can conduct under 5% as well along the third as it does at best, so the coefficient there is of little use, and a few carriers of the other sign can set it.", "The highest power factor is sought among the dopings of 10¹⁷ to 10²¹ per cm³ that give the coefficient the carriers' own sign, and leave the Fermi level within 0.5 eV of the gap. At 300 and 600 K its coefficient is under 100 μV/K in size, so the carriers' own conduction of heat would leave a poor thermoelectric."]}, "run_times": {"this_property": ["r²SCAN single point, 2 runs (8 atoms): 17 s (36 k-points) and 40 s (180 k-points) on 4 vCPUs (AMD EPYC).", "r²SCAN single point with band energies (8 atoms, 100 k-points, bands at 171 k-points): 21 s on 16 vCPUs (AMD EPYC).", "r²SCAN single point with band energies, 3 runs (8 atoms, 100 k-points): from 17 s (bands at 6 k-points) to 27 s (bands at 28 k-points) on 4 vCPUs (AMD EPYC), summing to 67 s.", "r²SCAN+SOC single point with band energies, 4 runs (8 atoms, 72 k-points): from 50 s (bands at 55 k-points) to 1.8 min (bands at 261 k-points) on 16 vCPUs, summing to 5.1 min.", "BoltzTraP2, band interpolation and Boltzmann transport, 2 runs (8 atoms, 12 bands): 39 s (724 irreducible k-points) and 39 s (752 irreducible k-points) on 4 vCPUs (Intel Xeon).", "BoltzTraP2, band interpolation and search for valleys (8 atoms, 12 bands, 724 irreducible k-points): 28 s on 4 vCPUs (AMD EPYC).", "Together these used 1.7 vCPU-hours."]}}